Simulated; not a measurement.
{"formula": "Co3MnSe4", "space_group": "P-43m", "property": "refractive index and optical absorption", "method": {"name": "r²SCAN by independent particles, moved to HSE06's gap, without excitons, local fields, phonons or spin–orbit coupling", "program": "dft", "known_error": "We have no test on magnets, and in our tests on 54 other crystals with direct gaps over 1.2 eV, it missed the refractive index measured below the gap by 3% on average."}, "notes": ["HSE06 can open a false gap in a magnetic chalcogenide, pnictide or intermetallic compound of V, Cr, Fe, Co or Ni that is really a metal, or make a real gap far too wide: in one of our tests three times the measured one.", "The onsets share the error of HSE06's gap. In our tests on 44 magnetic insulators of 3d metals, HSE06 missed the measured gap, mostly an edge of absorption, by 0.7 eV on average, and was usually too wide.", "The remaining notes are on the crystal's structure and ground state.", "r²SCAN's large moments can open a gap in a chalcogenide or pnictide of Fe, Co or Ni that is really a metal, as FeSe is, though a real gap may also be over twice as wide.", "r²SCAN can choose the wrong magnetic order, or give one to a crystal that really has none."], "caution": "Some of these results are doubtful; see the notes after them.", "structure": {"cell": {"a": 5.556}, "sites": [["Co", "3c", 0, 0.5, 0.5], ["Mn", "1b", 0.5, 0.5, 0.5], ["Se", "4e", 0.244, 0.244, 0.244]], "relaxed_in": "r²SCAN", "starting_structure": "a calculated one from the Alexandria database"}, "values": {"refractive_index_at_long_wavelengths": 2.91, "electronic_permittivity": 8.46, "refractive_index_at_589_nm": 4.13, "abbe_number": null, "onset_of_direct_absorption_at_1_per_μm_eV": 1.96, "onset_above_band_gap_eV": 0.29, "onset_of_direct_absorption_at_10_per_μm_eV": 2.02, "direct_absorption_at_589_nm_per_μm": 26, "efficiency_of_an_ideal_solar_cell_0.5_μm_thick_by_direct_absorption_percent": 20.5}, "ground_state": {"method": "r²SCAN", "program": "dft", "energy_above_hull_meV_per_atom": 66, "magnetic_order": "antiferromagnetic"}, "notes_on_the_results": {"notes": ["Every transition is moved up by 1.29 eV, which makes the least direct gap 1.83 eV, as in HSE06. The band gap in HSE06 is 1.67 eV, and without phonons nothing is absorbed between the two.", "The transition across r²SCAN's least direct gap is weak: its Kane energy 2|p|²/m is 0.01 eV, as a mean over polarisations. The first transition at that point whose mean Kane energy is 1 eV or more lies 2.53 eV higher.", "Some polarisation reaches 1 per μm at 1.90 eV, and at 1.98 eV all of them do, a spread of 0.08 eV.", "Up to 9 eV, the mean ε₂, smoothed, has peaks of 7.7 at 2.2 eV, 8.7 at 2.7 eV and 7.0 at 4.6 eV.", "Light of 589 nm lies above the direct gap, so the index there is the real part of a complex one, which we haven't tested and which can change fast with the wavelength. The mean index doesn't rise from 656 nm to 486, where it is 3.70 and 3.34, so it has no Abbe number.", "Sunlight (AM1.5G) offers 23.5 mA/cm² above the band gap of 1.67 eV, of which a film 500 nm thick on a mirror, with no reflection at its front, absorbs 16.4 by direct transitions. With only the radiative loss of a perfect absorber with that gap, a film's efficiency would be 20.5%. That is as uncertain as the absorption near the edge.", "The shift exceeds the gap that it corrects, so the strength of the absorption near the edge is uncertain. Where that absorption is strong, the index is uncertain too, even at long wavelengths. In a magnet one shift for all transitions is crude, and those within an ion's own shell, which colour many such crystals, are missing. Its magnetic order, with its orbitals, has less symmetry than the given structure, and so adds to any difference between polarisations. Domains, or warmth, would average that part out.", "The order of its spins splits polarisations that the given structure makes alike, so the spread of the onsets is unsure, and the birefringence may owe something to that order.", "The remaining notes are on the crystal's structure and ground state.", "In its magnetic order, a distortion strains the crystal by up to 1.8% and shifts atoms by up to 0.06 Å, which is averaged out in the structure that is given."]}, "run_times": {"this_property": ["HSE06 single point with band energies (16 atoms, 24 k-points, bands at 5 k-points, spin-polarised): 2.0 min on 16 vCPUs (AMD EPYC).", "r²SCAN single point with independent-particle optics, 2 runs (16 atoms, 432 k-points, spin-polarised): 5.3 min (1 k-point for the optics, 64 empty bands) and 66 min (105 empty bands) on 16 vCPUs (AMD EPYC).", "Together these used 19 vCPU-hours."]}}